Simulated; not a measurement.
{"formula": "Zr2CuSb3", "space_group": "P-4m2", "property": "Bader charges", "method": {"name": "r²SCAN, with Bader's analysis of the density", "program": "our DFT code", "known_error": "In our tests on over 100 crystals, our DFT code's and VASP's mean charges of an element differed by 0.01 e in the median, and by about 0.3 e at most, in perchlorates, where our DFT code's match a calculation with all the electrons."}, "notes": ["Sites are numbered by element in the order of the structure's list, and are given only where an element's atoms differ by 0.05 e or more.", "A Bader charge is not an oxidation state: in a salt it's usually smaller, and in an alloy it also counts how the atoms share the space.", "Our own script averages the atoms' charges, and gives any maximum of the density on a bond between two like atoms of a non-metal or metalloid to those atoms.", "Electrons between the atoms, as in an electride, count as an atom's unless the density has a maximum there.", "The values leave out spin–orbit coupling."], "values": {"mean_charges_e": {"Zr": 1.47, "Cu": -0.27, "Sb": -0.89}, "charges_of_unlike_sites_e": {"Sb1": -0.73, "Sb2": -0.97}, "mean_basin_volumes_Å3": {"Zr": 15.4, "Cu": 16.5, "Sb": 28.6}}, "structure": {"cell": {"a": 3.926, "c": 8.633}, "sites": [["Zr", "2g", 0, 0.5, 0.2634], ["Cu", "1a", 0, 0, 0], ["Sb", "1b", 0.5, 0.5, 0], ["Sb", "2g", 0, 0.5, 0.6232]], "relaxed_in": "r²SCAN", "starting_structure": "a measured one from the Crystallography Open Database"}, "ground_state": {"method": "r²SCAN", "program": "our DFT code", "energy_above_hull_meV_per_atom": 65, "magnetic_order": "none"}, "run_times": {"this_property": ["Our DFT code, r²SCAN single point with Bader charges (6 atoms, 648 k-points): 16 s on 4 vCPUs (AMD EPYC)."]}}